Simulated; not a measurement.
{"formula": "AlTaS4", "space_group": "P2/m", "property": "infrared spectrum", "method": {"name": "r²SCAN+rVV10, from the harmonic vibrations at Γ and the Born charges, with the response to a field in r²SCAN", "program": "dft", "known_error": "In our tests of r²SCAN on 200 measured infrared and Raman lines of 41 crystals, half of the frequencies were within 1.6% and nine in ten within 7%, soft ones worst, but no intensity was compared with a measurement."}, "notes": ["By symmetry, the optical modes are 4Ag + 2Bg, seen in Raman spectra alone; and 3Au + 6Bu, seen in infrared spectra alone.", "Only a few kinds of bond are examined in naming a mode's motion, so it may also stretch others.", "The lines are at their harmonic, transverse frequencies, and a negative one is imaginary. Stability away from Γ wasn't calculated. Intensities are areas, averaged over directions and for a mole of the formula as it's written. A relative one has the largest as 100, and is null where symmetry forbids the line. Brackets give the direction of the field that is absorbed. Only the main shares of the kinetic energy are given.", "The values leave out spin–orbit coupling."], "caution": "Some of these results are doubtful; see the notes after them.", "structure": {"cell": {"a": 6.035, "b": 3.431, "c": 6.254, "beta": 109.13}, "sites": [["Al", "1a", 0, 0, 0], ["Ta", "1e", 0.5, 0.5, 0], ["S", "2m", 0.2567, 0, 0.7553], ["S", "2n", 0.237, 0.5, 0.2262]], "relaxed_in": "r²SCAN+rVV10", "starting_structure": "a calculated one from the Alexandria database"}, "values": {"infrared_active_lines": 9, "strongest_line_cm-1": null}, "ground_state": {"method": "r²SCAN+rVV10", "program": "dft", "energy_above_hull_meV_per_atom": 47, "magnetic_order": "none"}, "notes_on_the_results": {"notes": ["In r²SCAN+rVV10 the least direct gap is only 0.17 eV, under our limit of 0.3 eV, below which the response to a field may not be converged. So the spectrum's numbers are only as calculated, and the instability is unsure too. None but the number of lines counts as a value.", "The mode at 158i cm⁻¹ would give the strongest line if its frequency were real.", "The Born charges, as means over directions and each element's atoms, are 2.93 for Al, 8.40 for Ta and −2.83 for S. A line's dipole needn't follow from the mean Born charges, since their principal values run from 0.62 to 5.11 for Al, from 2.82 to 14.36 for Ta and from −6.82 to −0.69 for S.", "An imaginary frequency means that in r²SCAN+rVV10 the crystal would distort along that vibration. Moving the atoms along the vibration at 158i cm⁻¹ would lower the space group to P2.", "The highest longitudinal wave lies at 429 cm⁻¹.", "The remaining notes are on the crystal's structure and ground state.", "In r²SCAN+rVV10, a gap as narrow as this crystal's is often half the real one, or less."]}, "run_times": {"this_property": ["r²SCAN+rVV10 finite-difference Γ-point phonons with their ground state (6 atoms, 324 k-points): 81 s on 16 vCPUs (Intel Xeon).", "r²SCAN DFPT permittivity and Born charges with their ground state (6 atoms, 324 k-points, 2,808-point k-mesh for the density and further k-points of its own for the field's response): 5.5 min on 16 vCPUs (Intel Xeon).", "Together these used 1.8 vCPU-hours."]}}